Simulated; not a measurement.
{"formula": "LaY2Ni6", "space_group": "P6/mmm", "property": "magnetic ground state among collinear orders", "method": {"name": "r²SCAN", "program": "dft", "known_error": "On metals of V to Ni other than oxides and halides in our tests, it told rightly whether a magnet has a net moment or is an antiferromagnet in 82 of 96, made strong magnets' net moments 14% too large on average, and gave moments to 13 of 22 that have no magnetic order. Its competing phases and elements may have used any of our builds. Put on one zero, their energies agreed within 0.13 meV per atom in nine of ten, but about one magnetic run in fifty ended in another state."}, "notes": ["The moments are spins alone, and a site's is that within a sphere whose radius is about 0.4 of its atom's shortest bond.", "Plain r²SCAN's moments in the antiferromagnetic metals that we tested were about right where the measured ones are large, but 1 to 2 μB too high where those are about 2 μB or less. Plain r²SCAN also gives moments, small or large, to many metals that have no magnetic order."], "caution": "Some of these results are doubtful; see the notes after them.", "values": {"magnetic_order": "antiferromagnetic", "kind_of_order_is_decided_in_this_method": true, "net_moment_μB_per_formula_unit": 0.0, "site_moments_μB": {"Ni": [0.41, -0.41]}, "list_of_orders": [{"order": "the ground state's order (spins opposed in all of the Ni–Ni pairs at 3.89 Å)", "energy_meV_per_magnetic_atom": -4.7}, {"order": "parallel spins", "energy_meV_per_magnetic_atom": 0}, {"order": "no moments", "energy_meV_per_magnetic_atom": 13.9}]}, "structure": {"cell": {"a": 6.889, "c": 3.884}, "sites": [["La", "1a", 0, 0, 0], ["Y", "2c", "1/3", "2/3", 0], ["Ni", "6k", 0.3359, 0, 0.5]], "relaxed_in": "r²SCAN", "starting_structure": "a calculated one from the Alexandria database"}, "ground_state": {"method": "r²SCAN", "program": "dft", "energy_above_hull_meV_per_atom": 35}, "notes_on_the_results": {"notes": ["By their coarse meshes of k-points, the list's energies can be several meV off.", "Spins are parallel out to 2.31 Å, and opposed in all of the Ni–Ni pairs at 3.88 Å and in none at 3.96 Å. The spins form alternating (001) layers, 3.9 Å apart. DFT often gives a metal weak moments that the real one lacks, so this one's may not be real.", "This is the lowest state found from 13 collinear starts. The list's distances and energies, per Ni, are from rougher runs with fewer k-points, on the structure relaxed from parallel spins. With the two compared states relaxed and with the full k-points, this state lies 5.0 meV per Ni below parallel spins."]}}